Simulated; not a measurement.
{"formula": "CaAlTaO5", "space_group": "C2/c", "property": "point defect", "of": {"defect": "Tb on Ca's site"}, "method": {"name": "r²SCAN supercell at one k-point, searched from several starting structures in PBEsol, corrected for its size, and set against HSE06's band edges, with the 4f electrons of Tb held in the core, as many as Tb³⁺ has", "program": "VASP 6.6.1, with our DFT code for the band edges and the permittivity, and pydefect 0.10.1 for the correction", "known_error": "This sort of defect wasn't checked systematically, but donors' levels deeper than 0.1 eV were 0.4 eV from measured ones on average, and anion vacancies' 0.6 eV; any level at which the 4f shell of Tb gains or loses an electron is missing, and so is any charge that needs one; formation energies were 0.5 eV off for Schottky and Frenkel pairs, nearly all in halides, and a like calculation of neutral oxygen vacancies was 0.8 eV off."}, "notes": ["Charges from +1 to −1 were calculated, in a supercell of 80 atoms whose images lie 10.3 Å apart. There, at one mean-value k-point, away from Γ, VASP relaxed ten defect structures with PBEsol, and then, with r²SCAN, the best at each charge that the defect held. A relaxation stops, often at its first step in the second functional, once it is predicted to gain under 4 meV more in the first or 8 meV in the second, and that gain is counted. One that runs out of steps may have up to 50 meV left. The size correction (after Kumagai and Oba) uses a static permittivity of 12 to 55 by axis.", "Only the nearest neighbours are listed, so longer bonds may be left out. In such a compound of Ta, HSE06's gap may be too wide as well as too narrow, and the levels' depths err with it. The edges' error also passes into the formation energies of charged states, and of those with a shallow or localised carrier.", "The remaining notes are on the crystal's structure and ground state.", "In a wide-gap oxide of Ti, V, Nb, Ta, Mo or W, the gap in r²SCAN is typically 0 to 15% below the measured edge of absorption, by our tests."], "caution": "Some of these results are doubtful; see the notes after them.", "structure": {"cell": {"a": 6.719, "b": 8.939, "c": 7.368, "beta": 114.4}, "sites": [["Ca", "4e", 0, 0.3325, 0.25], ["Al", "4e", 0, 0.6835, 0.25], ["Ta", "4a", 0, 0, 0], ["O", "4e", 0, 0.0744, 0.25], ["O", "8f", 0.1037, 0.2038, 0.6128], ["O", "8f", 0.1913, 0.4419, 0.9127]], "relaxed_in": "r²SCAN", "starting_structure": "a calculated one from the Materials Project"}, "values": {"host_band_gap_eV": 5.54, "stable_charges": [1, 0], "further_charges_may_be_stable": true, "transition_levels": [{"charges": "+1/0", "above_valence_band_eV": 4.8, "below_conduction_band_eV": 0.74, "kind": "electron localised at the defect"}], "formation_energy_with_fermi_level_at_valence_band_top_eV": {"+1": -3.82, "0": 0.99}, "formation_energy_with_fermi_level_in_mid_gap_eV": -1.04, "growth_for_these_energies": {"favours_the_defect": "most", "chemical_potentials_from_elements_at_0_K_eV": {"Tb": -3.4, "Ca": -2.53}, "in_equilibrium_with": ["the phases into which the crystal would decompose, in its place", "elemental Ta", "solid Al₂O₃ from the Materials Project", "solid CaTa₂O₆ from the Materials Project", "solid Ca₂AlTaO₆ from OQMD", "solid TbTaO₄ from the Materials Project"]}, "unpaired_electrons_outside_4f_shells": {"+1": 0, "0": 1}, "capture_of_a_carrier": {"charge_before": 0, "captures": "hole", "zero_phonon_line_eV": 4.8, "relaxation_energy_eV": 1.06, "mean_phonon_energy_meV": 84, "huang_rhys_factor": null, "classical_barrier_to_nonradiative_capture_eV": 3.3, "emission_peak_if_radiative_eV": 3.74, "emission_width_at_300_K_eV": 0.73}}, "ground_state": {"method": "r²SCAN", "program": "our DFT code", "energy_above_hull_meV_per_atom": 7, "magnetic_order": "none"}, "notes_on_the_results": {"notes": ["Aligned by the mean electrostatic potential, HSE06's valence-band top lies 0.76 eV below r²SCAN's, and its conduction-band bottom 0.31 eV above r²SCAN's, whose gap is 4.47 eV with the supercell's settings. These values leave out spin–orbit coupling, which narrows the ground state's gap by 0.05 eV. Unless it is said below, a deep level stays put while those edges move, so its depth changes by that edge's shift.", "At the level (+1/0) the electron is localised on a single Ta (one with 6 O neighbours). Its energy is taken from the orbital that it fills, in the distorted cell with that orbital empty, since r²SCAN would spread it out, and moves with the conduction-band bottom from r²SCAN to HSE06. It isn't known whether the defect can turn negative, since no starting structure put a second electron into the first one's distortion.", "At a charge of +1, it has 7 O at 2.28 to 2.56 Å, where Ca had 7 O at 2.31 to 2.72 Å. At a charge of 0 the defect has the localised electron. 75% of its orbital is on one Ta. The Ta's 6 bonds to O, of 1.94 to 2.05 Å, lengthen by between 0.00 and 0.10 Å. Farther out, one Ca at 3.50 Å moves most, by 0.25 Å.", "The competing phases have Tb only as trivalent, so a real phase with another valence could raise the defect's least cost. These energies put the crystal 7 meV per atom above its competing phases of other formulas, which is within the functional's error, so it is taken as level with them, which narrows the chemical potentials' range or fixes them.", "At a charge of 0 the defect can capture a hole from the valence-band top, which frees 4.80 eV. The atoms then move, by 3.5 amu^½ Å in mass-weighted distance, and give 1.06 eV to phonons, so the emission peaks at 3.74 eV. Of that relaxation, 0.41 eV is the correction for the cell's size, mostly for the ions' polarisation beyond it. The motion and its forces are only those within the cell. By the forces that set off that motion, the phonons' mean energy is 84 meV, and so the Huang–Rhys factor is 13. That makes the band 0.70 eV wide at half its height in the cold, and 0.73 eV at 300 K. The two states' parabolas cross 3.3 eV up, which is the classical barrier to capture without light. Any error in HSE06's gap passes into these energies. Stiff modes rule the phonons' mean energy, and far softer ones the atoms' motion, so that Huang–Rhys factor can't be trusted. This isn't the light of a transition within Tb's own d or f shells, which wasn't calculated. The hole is taken from its band's edge, though by this method it first traps itself in this crystal, by 1.01 eV, which would lower the zero-phonon line by as much. In our tests in GaN, this method's emission peaks were 0.15 to 0.9 eV too low.", "The 4f electrons of Tb are held in the core, so any band edge, level or trapping that they would bring is left out. At a charge of −1 the extra electrons spread widely from each of the search's usual starting structures that settled in PBEsol, whose conduction band lies too low. A DX centre isn't ruled out.", "By this method an electron also traps itself in the perfect crystal, by 0.36 eV, so no more than the rest of its depth binds it to the defect.", "O₂ is taken as no richer than at 1000 K and 1 bar, and all else is at 0 K. With the Fermi level less than 3.82 eV above the valence-band top its energy is below zero, so it would form until it had pushed the Fermi level back."]}, "run_times": {"this_property": ["Our DFT code, r²SCAN single point (16 atoms, 48 k-points): 11 s on 4 vCPUs (Intel Xeon Platinum 8488C).", "Our DFT code, HSE06 single point with band energies (16 atoms, 30 k-points, bands at 2 k-points): 37 s on 16 vCPUs (AMD EPYC).", "Our DFT code, r²SCAN single point with band energies (16 atoms, 96 k-points, bands at 4 k-points): 16 s on 4 vCPUs (AMD EPYC).", "Our DFT code, r²SCAN DFPT Γ-point phonons, permittivity and Born charges with their ground state (16 atoms, 48 k-points, further k-points of its own for the field's response): 32 s on 16 vCPUs (AMD EPYC).", "pydefect, finite-size charge corrections, 16 runs: 2 to 4 s each on 4 vCPUs, summing to 48 s.", "Its runs, timed or not, include those on the perfect crystal, and any on an element, but not those behind its hull of competing phases."]}}